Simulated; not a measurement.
{"formula": "Na2NdDyS4", "space_group": "P2/m", "property": "refractive index and optical absorption", "method": {"name": "r²SCAN by independent particles, moved to HSE06's gap, without excitons, local fields, phonons or spin–orbit coupling", "program": "our DFT code", "known_error": "We have no test with 4f electrons held in the core, and in our tests on 54 other crystals with direct gaps over 1.2 eV, it missed the refractive index measured below the gap by 3% on average."}, "notes": ["The 4f electrons of Nd and Dy are held in the core, so every transition from or to them is missing, and the real crystal can absorb light below these onsets.", "The onsets share the error of HSE06's gap. In our tests on six semiconductors with 4f electrons in the core, HSE06's gap was narrower than the measured one, mostly an edge of absorption, by 0.35 eV on average and by up to 0.6.", "The remaining notes are on the crystal's structure and ground state.", "Nd and Dy are calculated as trivalent, with their 4f electrons held in the core, so those moments and levels are left out. Their PAW files are pslibrary's, regenerated with an added f projector that was set by agreement with VASP.", "The gap in r²SCAN is usually too narrow, but the 4f levels that are left out, above all Pr's and Tb's, can really lie inside a wide gap, and make the real one narrower still."], "values": {"refractive_index_at_long_wavelengths": 2.23, "electronic_permittivity": 4.98, "refractive_index_at_589_nm": 2.35, "refractive_index_at_589_nm_by_polarisation": {"perpendicular to the ab plane": 2.24, "along b": 2.39, "along a": 2.4}, "birefringence_at_long_wavelengths": 0.123, "birefringence_at_589_nm": 0.154, "abbe_number": 14, "onset_of_direct_absorption_at_1_per_μm_eV": 3.72, "onset_above_band_gap_eV": 0.63, "onset_of_direct_absorption_at_10_per_μm_eV": 3.85, "direct_absorption_at_589_nm_per_μm": 0, "efficiency_of_an_ideal_solar_cell_0.5_μm_thick_by_direct_absorption_percent": 0.8}, "structure": {"cell": {"a": 7.013, "b": 4.046, "c": 7.034, "beta": 109.41}, "sites": [["Na", "1a", 0, 0, 0], ["Na", "1e", 0.5, 0.5, 0], ["Nd", "1f", 0, 0.5, 0.5], ["Dy", "1g", 0.5, 0, 0.5], ["S", "2m", 0.2528, 0, 0.7336], ["S", "2n", 0.2645, 0.5, 0.2703]], "relaxed_in": "r²SCAN", "starting_structure": "a calculated one from the Alexandria database"}, "ground_state": {"method": "r²SCAN", "program": "our DFT code", "energy_above_hull_meV_per_atom": 6, "magnetic_order_without_4f_moments": "none"}, "notes_on_the_results": {"notes": ["Every transition is moved up by 0.54 eV, which makes the least direct gap 3.11 eV, as in HSE06. That is also its band gap, to within 0.02 eV.", "The transition across r²SCAN's least direct gap, at Γ, is weak: its Kane energy 2|p|²/m is 0.05 eV, as a mean over polarisations. That is summed over the 2 transitions within about 0.03 eV of the lowest. The first transition at that point whose mean Kane energy is 1 eV or more lies 0.72 eV higher.", "Direct absorption that is under 1 per μm, but can still matter in a thick piece, begins at the least direct gap of 3.11 eV.", "The polarisations' onsets lie close together: their spread, from where one reaches 1 per μm to where all do, is 0.08 eV.", "Up to 10 eV, the mean ε₂, smoothed by 0.1 eV, has peaks of 7.7 at 4.5 eV and 9.8 at 7.1 eV.", "Sunlight (AM1.5G) offers 1.4 mA/cm² above the band gap of 3.09 eV, of which a film 500 nm thick on a mirror, with no reflection at its front, absorbs 0.3. With only the radiative loss of a perfect absorber with that gap, a film's efficiency would be 0.8%."]}, "run_times": {"this_property": ["Our DFT code, HSE06 single point with band energies (8 atoms, 54 k-points, bands at 6 k-points): 53 s on 16 vCPUs (AMD EPYC).", "Our DFT code, r²SCAN single point with independent-particle optics (8 atoms, 96 k-points, 24-point k-mesh for the optics, 78 bands, k·p interpolation between the k-points): 88 s on 4 vCPUs (Intel Xeon).", "Our DFT code, r²SCAN single point with independent-particle optics (8 atoms, 96 k-points, 1 k-point for the optics, 27 empty bands): 18 s on 4 vCPUs (Intel Xeon).", "Together these used 21 vCPU-minutes."]}}